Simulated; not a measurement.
{"formula": "MnTi4S8", "space_group": "C2/m", "property": "band gap", "method": {"name": "HSE06, without phonons or spin–orbit coupling", "program": "dft", "known_error": "In our tests HSE06 left no gap in two magnets that are measured to have one of about 1 eV or more."}, "notes": ["The calculation keeps the crystal's symmetry, so it could miss a gap that needs orbitals or charges to order, or atoms to pair.", "The remaining notes are on the crystal's structure and ground state.", "Without a U, r²SCAN can turn an insulating sulfide or selenide with moments into a metal, as r²SCAN did GaV₄S₈ in our tests, though most such metals had no gap in HSE06 either.", "r²SCAN can give a metal moments that are too large, or that the real one lacks, and can choose the wrong order."], "caution": "The crystal's structure or ground state is in some doubt; see the notes after the results.", "values": {"band_gap_eV": 0.0}, "structure": {"cell": {"a": 11.897, "b": 6.875, "c": 8.363, "beta": 134.78}, "sites": [["Mn", "2a", 0, 0, 0], ["Ti", "4h", 0, 0.2594, 0.5], ["Ti", "4i", 0.2585, 0, 0.0061], ["S", "4i", 0.031, 0, 0.3302], ["S", "4i", 0.4617, 0, 0.6664], ["S", "8j", 0.2132, 0.2478, 0.1691]], "relaxed_in": "r²SCAN", "starting_structure": "a guess, made by putting other elements into another crystal's structure, and relaxing or resizing it with learned potentials"}, "ground_state": {"method": "r²SCAN", "program": "dft", "energy_above_hull_meV_per_atom": 0, "band_gap_eV": 0.0, "magnetic_order": "ferrimagnetic", "kind_of_order_is_decided_in_this_method": false}, "notes_on_the_results": {"notes": ["It isn't counted as a half-metal in HSE06: the majority spin has a gap of 0.82 eV, but the Fermi level lies at or beyond its upper edge.", "The remaining notes are on the crystal's structure and ground state.", "The magnetic order is undecided, since the lowest states are too close to rank with confidence."]}, "run_times": {"this_property": ["HSE06 single point with band energies, 2 runs (13 atoms, 4×4×4 k-mesh, bands at 8 k-points, spin-polarised): 69 to 94 s each on 16 vCPUs (AMD EPYC).", "PBEsol+U single point, 2 runs (13 atoms, 16 k-points, spin-polarised): 8 to 10 s each on 4 vCPUs (AMD EPYC).", "PBEsol+U search for the lowest filling of the orbitals (13 atoms, 16 k-points, spin-polarised, light settings): 55 s on 4 vCPUs (AMD EPYC).", "Together these used 48 vCPU-minutes."]}}